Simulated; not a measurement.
{"material": "amorphous SiO₂/largely crystalline HfO₂ with an oxide layer of Rb", "family": "dipole layers between amorphous silica and largely crystalline hafnia", "design": {"dopant": "Rb", "codopant": null, "share": 50}, "added_cations_1e14_per_cm2": {"Rb": 7.26}, "method": "Learned potentials made this structure. NEP89 quenched the two films, and PET-MAD relaxed them, and then, with every mass set to 25 u, melted the middle of the stack at 5000 K, held it at 3200 K for 4.5 ps, cooled it to 1400 K in 9 ps and then to 100 K, and relaxed it. r²SCAN at 500 eV (PAW, Γ point, dipole correction) then relaxed it for up to 12 steps, towards 0.12 eV/Å. Atoms tagged 0 stayed where the potentials put them, and those tagged 2 moved as one body. The undoped stacks' and crystalline oxides' values were calculated beforehand in the DFT code, with the same PAW files. A threshold shift is the vacuum step of a blank, which is the same stack with a layer of HfO₂, less this stack's.", "check_against_measurements": "This method missed its check: for six elements, differences between mean shifts were 0.32 V off, where 0.25 was allowed and predicting no change gives 0.44. That supports a large change's direction, and not its size. The other quantities are unchecked. No measured shift was compared for Rb.", "limits": "There is no silicon channel, gate metal or fixed charge, and the layer was put at the interface by hand. The potentials have no explicit long-range electrostatics. PET-MAD's energies favour large dipoles more than r²SCAN's do, so it probably exaggerates differences between layers. The slab's free faces can set its gap. The melt's height is fixed by an assumed volume for each oxide, which the added thickness mostly repeats.", "note": "This is one small glass. Its step scatters from glass to glass by 0.6 to 1.2 V, depending on the layer, so only the mean of many is a prediction. A state's shares are as the DFT code divides it among the atoms, and another division would give other shares.", "zero_of_the_shifts": "The blank only adds HfO₂ to HfO₂, which should shift nothing, yet its vacuum step lies 0.26 ± 0.05 V from that of the stack with no layer, for an unknown cause. So the zero of these shifts is unsure by about that much, and those from the blank were mostly more negative than the measured ones.", "threshold_shift_of_all_cells_V": {"mean": -2.166, "standard_error": 0.126, "cells": 112, "mean_from_the_stack_with_no_layer": -1.906}, "r2SCAN": {"vacuum_step_hafnia_less_silica_eV": -1.896, "slab_gap_eV": 2.698, "highest_filled_state_shares": {"O": 0.93, "Si": 0.05, "Hf": 0.0, "Rb": 0.02}, "lowest_empty_state_shares": {"O": 0.46, "Si": 0.0, "Hf": 0.54, "Rb": 0.0}, "threshold_shift_V": 0.038, "largest_force_left_eV_per_angstrom": 0.12, "dopants": {"Rb": {"effective_coordination_number": 5.37, "oxygen_bond_angstrom": 2.89, "share_of_its_oxygens_on_Si": 0.7, "share_of_its_oxygens_on_Hf": 0.4}}, "Si_O_Si_bridges": 44, "oxygens_on_one_Si": 8, "O_O_bonds": 0}, "structure_from_the_learned_potentials": {"cell_angstrom": [10.5, 10.5, 30.0], "elements": "O O Si O Si O O O O O Si Si O O O O O O O Si O O Si O O O O O Si O O O O Si O Si O Si O O Si O O O Si O O O Si O Si Si Si Si Si O O O O O O O O O Si Si Si Si O Si O Si Hf O O O Hf Hf O O O O O O Hf Hf O O O O O O O O O O O O O O O Hf Hf O O Hf Hf O O Hf Hf O O O Hf O O Hf Hf Hf O Hf O O O O O Hf O O Hf Hf O Hf O O O O Hf Hf O O Hf Hf O Rb Rb O Rb Rb Rb Rb O Rb Rb O", "tags": "000100110111100000111011001101010000010101100100101111111100111110000000112212212121222121111221222222112111122221221122112121122211211112121112111111111111", "positions_angstrom": [[3.497, 2.172, 6.533], [4.709, 10.22, 8.86], [0.591, 2.062, 8.895], [7.303, 2.489, 9.429], [2.102, 1.363, 6.543], [1.678, 7.81, 5.435], [0.428, 2.712, 10.399], [3.438, 3.819, 11.533], [9.574, 1.588, 8.551], [8.685, 0.661, 10.813], [7.101, 3.992, 9.925], [10.195, 4.142, 10.851], [6.043, 4.214, 11.109], [1.025, 2.388, 5.878], [9.637, 4.157, 6.626], [4.038, 8.484, 6.087], [7.383, 0.137, 8.502], [5.687, 0.768, 6.693], [4.683, 8.628, 10.81], [4.653, 4.872, 11.751], [0.099, 5.656, 10.279], [10.448, 8.305, 9.168], [4.689, 1.022, 9.885], [8.58, 4.255, 10.59], [1.365, 6.654, 7.816], [8.922, 6.267, 8.247], [9.352, 9.306, 12.48], [2.334, 7.827, 10.094], [2.509, 8.99, 6.193], [6.841, 8.828, 12.067], [2.26, 10.498, 5.668], [3.453, 1.343, 10.897], [4.19, 7.248, 8.464], [8.236, 1.189, 9.37], [9.948, 6.637, 5.9], [6.011, 10.142, 7.834], [7.526, 5.428, 6.206], [3.945, 7.46, 10.048], [5.747, 3.474, 6.608], [8.62, 7.326, 10.782], [4.978, 2.168, 7.148], [10.476, 3.947, 12.455], [0.342, 2.936, 14.857], [4.911, 2.234, 8.791], [9.001, 5.64, 6.755], [8.183, 7.069, 13.41], [5.216, 6.1, 6.568], [1.629, 1.094, 8.092], [0.51, 2.577, 13.33], [0.963, 3.523, 8.255], [8.353, 7.004, 15.052], [9.637, 6.864, 9.604], [5.468, 9.677, 11.812], [3.514, 2.364, 12.287], [8.272, 8.13, 12.166], [4.234, 6.083, 10.76], [4.847, 5.3, 13.249], [2.046, 2.165, 12.976], [6.573, 4.87, 8.661], [2.074, 9.091, 7.746], [7.739, 0.863, 13.389], [5.841, 0.532, 10.937], [10.271, 1.216, 12.816], [4.646, 2.291, 13.37], [8.887, 0.431, 12.434], [6.244, 4.941, 7.054], [4.938, 7.596, 7.096], [1.471, 7.997, 8.741], [6.199, 8.6, 7.368], [1.042, 6.544, 6.217], [1.518, 5.007, 5.933], [0.704, 3.779, 6.653], [9.887, 6.278, 19.89], [4.657, 0.265, 20.92], [6.348, 6.548, 22.749], [9.848, 4.025, 22.56], [4.398, 9.918, 18.865], [8.098, 5.433, 23.042], [8.094, 9.312, 24.495], [9.568, 1.403, 19.363], [6.348, 4.024, 22.558], [7.838, 5.987, 20.868], [2.848, 6.548, 22.751], [3.188, 5.59, 18.506], [4.597, 5.434, 23.041], [1.096, 0.185, 23.027], [8.101, 6.873, 24.562], [7.625, 2.922, 20.502], [9.847, 1.305, 22.741], [1.383, 2.905, 20.41], [3.489, 8.118, 19.449], [7.534, 8.102, 15.95], [4.89, 2.808, 20.289], [4.595, 9.313, 24.499], [4.598, 6.872, 24.565], [9.698, 4.387, 19.355], [6.345, 9.276, 22.546], [4.596, 4.059, 24.51], [9.848, 6.55, 22.74], [4.595, 1.617, 24.556], [9.848, 9.279, 22.544], [6.348, 8.023, 24.132], [6.433, 1.291, 20.347], [0.976, 7.083, 18.898], [2.848, 9.274, 22.545], [6.215, 4.447, 20.26], [9.901, 2.926, 20.544], [10.45, 9.568, 18.016], [4.062, 9.262, 17.078], [1.096, 5.433, 23.04], [9.848, 8.021, 24.126], [1.098, 4.059, 24.512], [1.097, 1.617, 24.558], [6.38, 8.021, 19.128], [2.848, 8.022, 24.132], [2.847, 1.3, 22.74], [9.93, 7.145, 15.355], [6.93, 6.686, 17.419], [9.848, 2.766, 24.139], [6.347, 2.766, 24.138], [5.07, 6.621, 16.672], [10.048, 10.09, 19.907], [8.096, 4.059, 24.514], [9.017, 6.697, 18.027], [2.846, 4.024, 22.556], [1.87, 7.479, 16.29], [3.063, 0.88, 18.828], [4.596, 0.184, 23.026], [1.093, 6.872, 24.562], [6.347, 1.3, 22.743], [0.081, 7.763, 17.204], [2.963, 1.82, 20.529], [8.097, 1.617, 24.56], [2.829, 6.351, 20.205], [1.162, 0.215, 20.9], [6.065, 0.527, 18.617], [1.064, 5.701, 20.989], [1.096, 9.312, 24.498], [3.436, 7.339, 17.446], [8.097, 0.187, 23.026], [7.901, 10.346, 20.882], [4.636, 5.611, 20.929], [7.26, 8.099, 20.812], [2.847, 2.766, 24.136], [7.672, 5.647, 15.682], [7.382, 3.587, 13.415], [5.933, 0.314, 15.207], [6.562, 4.95, 18.431], [5.231, 7.618, 14.212], [1.636, 0.8, 16.368], [9.079, 3.507, 16.873], [1.458, 5.834, 13.921], [9.139, 8.2, 20.258], [4.672, 4.028, 15.605], [1.846, 9.822, 12.15], [4.551, 9.865, 13.066]]}, "structure_after_r2SCAN": {"cell_angstrom": [10.5, 10.5, 30.0], "elements": "O O Si O Si O O O O O Si Si O O O O O O O Si O O Si O O O O O Si O O O O Si O Si O Si O O Si O O O Si O O O Si O Si Si Si Si Si O O O O O O O O O Si Si Si Si O Si O Si Hf O O O Hf Hf O O O O O O Hf Hf O O O O O O O O O O O O O O O Hf Hf O O Hf Hf O O Hf Hf O O O Hf O O Hf Hf Hf O Hf O O O O O Hf O O Hf Hf O Hf O O O O Hf Hf O O Hf Hf O Rb Rb O Rb Rb Rb Rb O Rb Rb O", "tags": "000100110111100000111011001101010000010101100100101111111100111110000000112212212121222121111221222222112111122221221122112121122211211112121112111111111111", "positions_angstrom": [[3.497, 2.172, 6.533], [4.709, 10.22, 8.86], [0.591, 2.062, 8.895], [7.3, 2.492, 9.432], [2.102, 1.363, 6.543], [1.678, 7.81, 5.435], [0.409, 2.725, 10.398], [3.425, 3.766, 11.396], [9.574, 1.588, 8.551], [8.658, 0.693, 10.831], [7.099, 3.995, 9.927], [10.176, 4.144, 10.875], [6.03, 4.239, 11.099], [1.025, 2.388, 5.878], [9.637, 4.157, 6.626], [4.038, 8.484, 6.087], [7.383, 0.137, 8.502], [5.687, 0.768, 6.693], [4.795, 8.562, 10.746], [4.608, 4.838, 11.7], [0.079, 5.674, 10.309], [10.448, 8.305, 9.168], [4.69, 1.004, 9.869], [8.566, 4.261, 10.616], [1.365, 6.654, 7.816], [8.922, 6.267, 8.247], [9.382, 9.346, 12.439], [2.341, 7.86, 10.102], [2.509, 8.99, 6.193], [6.872, 8.834, 12.107], [2.26, 10.498, 5.668], [3.394, 1.277, 10.807], [4.19, 7.248, 8.464], [8.236, 1.189, 9.37], [9.948, 6.637, 5.9], [6.011, 10.142, 7.834], [7.526, 5.428, 6.206], [3.943, 7.449, 10.035], [5.747, 3.474, 6.608], [8.581, 7.382, 10.708], [4.978, 2.168, 7.148], [10.497, 3.97, 12.477], [0.585, 2.891, 14.876], [4.911, 2.234, 8.791], [9.001, 5.64, 6.755], [8.351, 7.035, 13.292], [5.216, 6.1, 6.568], [1.629, 1.094, 8.092], [0.546, 2.598, 13.328], [0.963, 3.523, 8.255], [8.761, 6.858, 14.872], [9.629, 6.874, 9.589], [5.468, 9.621, 11.806], [3.478, 2.315, 12.147], [8.316, 8.159, 12.116], [4.132, 6.062, 10.755], [4.693, 5.249, 13.214], [2.028, 2.142, 12.844], [6.573, 4.87, 8.661], [2.074, 9.091, 7.746], [7.72, 0.826, 13.432], [5.802, 0.507, 10.959], [10.222, 1.277, 12.846], [4.614, 2.209, 13.22], [8.87, 0.457, 12.447], [6.244, 4.941, 7.054], [4.938, 7.596, 7.096], [1.471, 7.997, 8.741], [6.199, 8.6, 7.368], [1.042, 6.544, 6.217], [1.518, 5.007, 5.933], [0.704, 3.779, 6.653], [10.6, 5.63, 19.503], [5.354, -0.408, 20.656], [7.059, 5.895, 22.478], [10.559, 3.372, 22.288], [5.066, 9.205, 18.601], [8.809, 4.779, 22.77], [8.804, 8.659, 24.224], [10.316, 0.748, 19.112], [7.059, 3.37, 22.286], [8.551, 5.3, 20.604], [3.558, 5.894, 22.479], [3.79, 4.87, 18.287], [5.308, 4.78, 22.77], [1.807, -0.468, 22.756], [8.812, 6.22, 24.29], [8.325, 2.26, 20.181], [10.558, 0.651, 22.47], [2.093, 2.23, 20.129], [4.157, 7.421, 19.23], [7.905, 7.768, 15.923], [5.601, 2.142, 20.02], [5.306, 8.66, 24.228], [5.308, 6.219, 24.293], [10.43, 3.716, 18.984], [7.056, 8.623, 22.274], [5.307, 3.406, 24.239], [10.559, 5.897, 22.468], [5.306, 0.964, 24.284], [10.559, 8.626, 22.272], [7.059, 7.369, 23.86], [7.12, 0.62, 20.053], [1.677, 6.481, 18.577], [3.558, 8.62, 22.274], [6.933, 3.797, 19.991], [10.608, 2.314, 20.244], [11.138, 8.951, 17.808], [4.582, 8.553, 16.856], [1.807, 4.78, 22.769], [10.559, 7.367, 23.855], [1.809, 3.406, 24.241], [1.808, 0.963, 24.286], [7.016, 7.43, 18.945], [3.558, 7.369, 23.861], [3.557, 0.646, 22.468], [10.344, 7.166, 15.022], [7.444, 6.148, 17.172], [10.558, 2.113, 23.868], [7.058, 2.112, 23.866], [5.596, 5.959, 16.499], [10.731, 9.42, 19.7], [8.807, 3.406, 24.242], [9.683, 6.11, 17.707], [3.556, 3.37, 22.285], [2.411, 6.674, 15.959], [3.773, 0.229, 18.562], [5.306, -0.47, 22.754], [1.803, 6.218, 24.29], [7.058, 0.647, 22.472], [0.682, 7.202, 16.88], [3.687, 1.157, 20.259], [8.808, 0.964, 24.288], [3.533, 5.657, 19.982], [1.871, -0.456, 20.644], [6.717, -0.136, 18.341], [1.731, 5.054, 20.712], [1.807, 8.658, 24.226], [3.92, 6.647, 17.225], [8.808, -0.467, 22.755], [8.61, 9.697, 20.616], [5.356, 4.953, 20.677], [7.966, 7.419, 20.581], [3.558, 2.112, 23.864], [8.291, 5.378, 15.413], [7.173, 3.55, 13.497], [5.773, 0.378, 15.114], [7.254, 4.372, 18.194], [5.517, 7.501, 14.233], [1.634, 0.822, 16.736], [9.106, 2.888, 16.661], [1.749, 6.141, 13.134], [9.829, 7.518, 19.996], [3.575, 3.777, 15.265], [1.807, 9.831, 12.225], [4.514, 9.714, 13.047]]}, "run_times": ["melt and quench of 2 cells with the learned potential PET-MAD, 64 runs (156 atoms): 2,021 to 5,232 s each on 4 vCPUs (AMD EPYC, Intel Xeon).", "r²SCAN relaxation, 121 runs (156 atoms): 140 to 1,164 s each on 16 vCPUs (AMD EPYC, Intel Xeon).", "HSE06 single point, 4 runs (156 atoms): 389 to 1,005 s each on 16 vCPUs (AMD EPYC, Intel Xeon)."]}